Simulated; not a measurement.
{"formula": "CsK2AgO2", "space_group": "I4/mmm", "property": "band gap", "method": {"name": "HSE06, without phonons or spin–orbit coupling, but for the values that name the coupling", "program": "dft", "known_error": "In our tests on 80 compounds of Cu or Ag, HSE06 missed the measured gap by 0.35 eV on average, and was usually too narrow."}, "notes": ["HSE06's band edges were sought on its k-mesh, at points where the ground state's bands lie at or near their edges, and where its own levels pointed to a narrower gap. So a place that symmetry doesn't fix is usually taken from those bands, and is only rough.", "Coordinates of k are in the reciprocal axes of the conventional cell."], "caution": "The crystal's structure or ground state is in some doubt; see the notes after the results.", "structure": {"cell": {"a": 5.315, "c": 9.835}, "sites": [["Cs", "2a", 0, 0, 0], ["K", "4d", 0, 0.5, 0.25], ["Ag", "2b", 0, 0, 0.5], ["O", "4e", 0, 0, 0.2965]], "relaxed_in": "r²SCAN+rVV10", "starting_structure": "a calculated one, made by putting other elements into a structure from the Materials Project or the Crystallography Open Database and relaxing it with the learned potential PET-OMat"}, "values": {"band_gap_eV": 2.78, "gap_type": "indirect", "valence_top_at": "zone-boundary point k = (0, 0, 1)", "conduction_bottom_at": "near k = (0.48, 0, 0)", "least_direct_gap_eV": 2.95, "least_direct_gap_at": "zone-boundary point k = (0.5, 0, 0.5)", "band_gap_with_spin_orbit_eV": 2.75}, "ground_state": {"method": "r²SCAN+rVV10", "program": "dft", "energy_above_hull_meV_per_atom": 15, "band_gap_eV": 1.88, "magnetic_order": "none"}, "notes_on_the_results": {"notes": ["The gap with spin–orbit coupling is HSE06's, less the 0.03 eV that the coupling takes from the gap in r²SCAN on this structure.", "The remaining notes are on the crystal's structure and ground state.", "The crystal's relaxation began in space group I4mm with 6 atoms in the primitive cell, and ended within 0.03 Å of the higher symmetry of space group I4/mmm.", "The crystal lies 15 meV per atom above another structure of this formula, one built by analogy with a form of CsK₂AuO₂, in space group Pnma."]}, "run_times": {"this_property": ["HSE06 single point with band energies (6 atoms, 75 k-points, bands at 5 k-points): 12 s on 16 vCPUs (AMD EPYC).", "r²SCAN single point, 2 runs (6 atoms): 3 s (75 k-points) and 5 s (245 k-points) on 4 vCPUs (AMD EPYC).", "r²SCAN single point with band energies, 2 runs (6 atoms, 75 k-points): 5 s (bands at 25 k-points) and 7 s (bands at 63 k-points) on 4 vCPUs (AMD EPYC).", "r²SCAN+SOC single point with band energies (6 atoms, 75 k-points, with a search for the band edges over many further k-points): 10 s on 16 vCPUs (AMD EPYC).", "Together these used 7.2 vCPU-minutes.", "Of these, the runs added for a study of the band edges with spin–orbit coupling (methods run: r²SCAN, r²SCAN+SOC) used 4.0 vCPU-minutes.", "A calculation may also rest on runs that weren't added for it."]}}